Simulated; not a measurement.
{"formula": "PbZr(PO4)2", "space_group": "C2/m", "property": "refractive index and optical absorption", "method": {"name": "r²SCAN by independent particles, moved to HSE06's gap, without excitons, local fields, phonons or spin–orbit coupling", "program": "dft", "known_error": "In our tests on 54 crystals with direct gaps over 1.2 eV, it missed the refractive index measured below the gap by 3% on average, while Abbe numbers were about a quarter too high, and absorption near the edge was often only half the measured."}, "notes": ["If p, d or f levels of Pb form a band edge, spin–orbit coupling mixes them, which can brighten a weak or forbidden transition, though not one that parity forbids, and can shrink the spread between polarisations.", "The onsets share the error of HSE06's gap. In our tests on 56 compounds of Tl, Pb or Bi, HSE06 without spin–orbit coupling missed the measured gap by 0.5 eV on average, and was usually too wide.", "Coordinates of k are in the reciprocal axes of the conventional cell.", "The remaining notes are on the crystal's structure and ground state.", "The gap in r²SCAN is typically 20 to 30% too narrow, by our tests.", "With spin–orbit coupling a gap in r²SCAN is usually too narrow, so it needn't be nearer the real one than the gap without."], "caution": "Some of these results are doubtful; see the notes after them.", "structure": {"cell": {"a": 8.405, "b": 5.359, "c": 7.577, "beta": 91.63}, "sites": [["Pb", "2a", 0, 0, 0], ["Zr", "2c", 0, 0, 0.5], ["P", "4i", 0.3603, 0, 0.7295], ["O", "4i", 0.2324, 0, 0.5807], ["O", "4i", 0.2968, 0, 0.9133], ["O", "8j", 0.0348, 0.2646, 0.299]], "relaxed_in": "r²SCAN", "starting_structure": "a calculated one, made by putting other elements into a structure from the Materials Project or the Crystallography Open Database and relaxing it with the learned potential PET-OMat"}, "values": {"refractive_index_at_long_wavelengths": 1.79, "electronic_permittivity": 3.21, "refractive_index_at_589_nm": 1.82, "refractive_index_at_589_nm_by_polarisation": {"along b": 1.78, "at 23° from a": 1.82, "at 25° from c": 1.85}, "birefringence_at_long_wavelengths": 0.066, "birefringence_at_589_nm": 0.071, "abbe_number": 42, "onset_of_direct_absorption_at_1_per_μm_eV": 5.89, "onset_above_band_gap_eV": 0.16, "onset_of_direct_absorption_at_10_per_μm_eV": 6.17, "direct_absorption_at_589_nm_per_μm": 0, "efficiency_of_an_ideal_solar_cell_0.5_μm_thick_by_direct_absorption_percent": 0.0}, "ground_state": {"method": "r²SCAN", "program": "dft", "energy_above_hull_meV_per_atom": 19, "magnetic_order": "none"}, "notes_on_the_results": {"notes": ["Every transition is moved up by 1.11 eV, which makes the least direct gap 5.88 eV, as in HSE06. The band gap in HSE06 is 5.73 eV, and without phonons nothing is absorbed between the two.", "The transition across r²SCAN's least direct gap, at the zone-boundary point k = (1, 0, −0.5), is weak: its Kane energy 2|p|²/m is 0.36 eV, as a mean over polarisations. The first transition at that point whose mean Kane energy is 1 eV or more lies 1.48 eV higher.", "Some polarisation reaches 1 per μm at 5.88 eV, and at 6.20 eV all of them do, a spread of 0.32 eV. The first polarisation lies along b and the last nearly perpendicular to the bc plane, 90° apart.", "Up to 13 eV, the mean ε₂, smoothed by 0.1 eV, has peaks of 4.0 at 7.2 eV, 4.1 at 8.1 eV and 3.3 at 12.6 eV.", "Spin–orbit coupling, which is left out, narrows the least direct gap by 0.53 eV, and may move the onsets by as much.", "The remaining notes are on the crystal's structure and ground state.", "Another structure of this formula, one built by analogy with a form of PbSnP₂O₈, in space group P2_1/c, lies 19 meV per atom below the crystal."]}, "run_times": {"this_property": ["HSE06 single point with band energies (12 atoms, 36 k-points, bands at 3 k-points): 6 s on 16 vCPUs (AMD EPYC).", "r²SCAN single point with independent-particle optics (12 atoms, 96 k-points, 48-point k-mesh for the optics, 84 bands, k·p interpolation between the k-points): 23 s on 4 vCPUs (AMD EPYC).", "r²SCAN single point with independent-particle optics (12 atoms, 96 k-points, 1 k-point for the optics, 29 empty bands): 9 s on 4 vCPUs (AMD EPYC).", "Together these used 3.7 vCPU-minutes."]}}